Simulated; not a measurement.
{"formula": "CsAgCdTe2", "space_group": "I-4m2", "property": "band gap under pressure", "method": {"name": "r²SCAN+rVV10, from cells of slightly less and more volume with the shape and atoms relaxed, at 0 K", "program": "dft", "known_error": "In our tests of r²SCAN on nine mostly stiff crystals without moments, the gap's dE/d ln V was on average 1.0 eV from the measured one and its dE/dP 7 meV per GPa, though a soft crystal's error per GPa can be many times that."}, "notes": ["The slopes leave out spin–orbit coupling, which can change them.", "The remaining notes are on the crystal's structure and ground state.", "r²SCAN+rVV10 puts Cu's and Ag's filled d levels too high, so such a compound's gap is typically 0.6 to 1.1 eV too narrow, and can close.", "With spin–orbit coupling a gap in r²SCAN+rVV10 is usually too narrow, so it needn't be nearer the real one than the gap without."], "structure": {"cell": {"a": 4.586, "c": 15.754}, "sites": [["Cs", "2a", 0, 0, 0], ["Ag", "2c", 0, 0.5, 0.25], ["Cd", "2d", 0, 0.5, 0.75], ["Te", "4e", 0, 0, 0.3619]], "relaxed_in": "r²SCAN+rVV10", "starting_structure": "a guess, made by putting other elements into another crystal's structure, and relaxing or resizing it with learned potentials"}, "values": {"gap_slope_with_pressure_meV_per_GPa": 82.3, "gap_slope_with_log_volume_eV": -2.08, "least_direct_gap_slope_with_log_volume_eV": -2.08, "hydrostatic_bulk_modulus_GPa": 25.2}, "ground_state": {"method": "r²SCAN+rVV10", "program": "dft", "energy_above_hull_meV_per_atom": 0, "band_gap_eV": 1.46, "band_gap_with_spin_orbit_eV": 1.25, "magnetic_order": "none"}, "notes_on_the_results": {"notes": ["With 2% less and more volume (steps of 0.02 in ln V), and the shape and atoms relaxed, the pressure changes by +0.53 and −0.48 GPa, which is a bulk modulus of 25.2 GPa. Each 1% of volume changes a by 0.27% and c by 0.45%.", "The r²SCAN+rVV10 gap changes by +42 meV when squeezed and by −41 meV when stretched, so dE/d ln V is −2.08 eV and dE/dP is 82.3 meV per GPa.", "The gap stays direct, so the least direct gap has nearly the same slope."]}, "run_times": {"this_property": ["r²SCAN+rVV10 relaxation in a fixed cell, 5 runs (5 atoms, 243 k-points): from 12 s (1 step) to 23 s (3 steps) on 4 vCPUs (Intel Xeon), summing to 97 s.", "r²SCAN+rVV10 single point with band energies, 3 runs (5 atoms, 75 k-points): from 9 s to 10 s (both of those: bands at 39 k-points) on 4 vCPUs (Intel Xeon), summing to 28 s.", "Together these used 8.3 vCPU-minutes."]}}